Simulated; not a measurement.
{"series": "Responses to fields and strains: ZnO with n Ce on cation sites and n cation vacancies, in a cell of 48 formula units, stress-free", "what_changes": "the number n", "about": "These values are gathered from the members' own records, and the series may have further members that aren't given here. A pair of members is compared in the methods that have both. The methods disagree on it if two put it in opposite orders, each by more than any stated margin, and it's otherwise too close to tell if one is within that margin. Signs are counted likewise. A percentage is null where the mean size is within the margin. Agreement between methods doesn't show that they're right.", "quantities": [{"quantity": "the wurtzite phase's static permittivity along c", "methods_and_checks": ["DFT, for one domain at 0 K, from structures that the learned potential PET-MAD proposed. Each functional has its own relaxations. Against measurements, the static permittivity of stress-free cells in r²SCAN+rVV10 had errors of +12 to +18% (2 values) in ZnO and its alloys."], "members": [{"member": "n = 0 (Zn48O48)", "r²SCAN+rVV10": 9.52, "r²SCAN": 9.65, "PBEsol": 10.86, "LDA": 10.11, "HSE06": 9.04}, {"member": "n = 1 (Zn46CeO48)", "r²SCAN+rVV10": 10.29, "r²SCAN": 10.35, "PBEsol": 11.44, "LDA": 10.78, "HSE06": 9.67}, {"member": "n = 2 (Zn44Ce2O48)", "r²SCAN+rVV10": 11.0, "r²SCAN": 11.19, "PBEsol": 12.15, "LDA": 11.37, "HSE06": 10.88}], "agreement": {"margin": 0.05, "all methods": {"on_each_member's_sign": {"agree": 3, "disagree": 0}, "on_each_pair's_order": {"agree": 3, "disagree": 0}}, "r²SCAN against r²SCAN+rVV10": {"on_each_member's_sign": {"agree": 3, "disagree": 0}, "on_each_pair's_order": {"agree": 3, "disagree": 0}, "mean_difference": 0.127, "mean_absolute_difference_as_percent_of_the_mean_size": 1.2, "mean_absolute_difference_in_changes_between_members_as_percent_of_their_mean_size": 8.8}, "PBEsol against r²SCAN+rVV10": {"on_each_member's_sign": {"agree": 3, "disagree": 0}, "on_each_pair's_order": {"agree": 3, "disagree": 0}, "mean_difference": 1.21, "mean_absolute_difference_as_percent_of_the_mean_size": 11.8, "mean_absolute_difference_in_changes_between_members_as_percent_of_their_mean_size": 12.8}, "LDA against r²SCAN+rVV10": {"on_each_member's_sign": {"agree": 3, "disagree": 0}, "on_each_pair's_order": {"agree": 3, "disagree": 0}, "mean_difference": 0.483, "mean_absolute_difference_as_percent_of_the_mean_size": 4.7, "mean_absolute_difference_in_changes_between_members_as_percent_of_their_mean_size": 14.9}, "HSE06 against r²SCAN+rVV10": {"on_each_member's_sign": {"agree": 3, "disagree": 0}, "on_each_pair's_order": {"agree": 3, "disagree": 0}, "mean_difference": -0.407, "mean_absolute_difference_as_percent_of_the_mean_size": 4.0, "mean_absolute_difference_in_changes_between_members_as_percent_of_their_mean_size": 33.8}}}, {"quantity": "the wurtzite phase's e33, in C/m²", "methods_and_checks": ["DFT, for one domain at 0 K, from structures that the learned potential PET-MAD proposed. Each functional has its own relaxations. Against measurements, the constants e of stress-free cells in r²SCAN+rVV10 had errors of +9 to +43% (3 values) in ZnO and its alloys."], "members": [{"member": "n = 0 (Zn48O48)", "r²SCAN+rVV10": 1.33, "r²SCAN": 1.26, "PBEsol": 1.25, "LDA": 1.32, "HSE06": 1.16}, {"member": "n = 1 (Zn46CeO48)", "r²SCAN+rVV10": 1.41, "r²SCAN": 1.31, "PBEsol": 1.28, "LDA": 1.39, "HSE06": 1.17}, {"member": "n = 2 (Zn44Ce2O48)", "r²SCAN+rVV10": 1.16, "r²SCAN": 1.08, "PBEsol": 1.07, "LDA": 1.16, "HSE06": 0.91}], "agreement": {"margin": 0.015, "all methods": {"on_each_member's_sign": {"agree": 3, "disagree": 0}, "on_each_pair's_order": {"agree": 2, "disagree": 0, "too_close_to_tell": 1}}, "r²SCAN against r²SCAN+rVV10": {"on_each_member's_sign": {"agree": 3, "disagree": 0}, "on_each_pair's_order": {"agree": 3, "disagree": 0}, "mean_difference": -0.0833, "mean_absolute_difference_as_percent_of_the_mean_size": 6.4, "mean_absolute_difference_in_changes_between_members_as_percent_of_their_mean_size": 12.0}, "PBEsol against r²SCAN+rVV10": {"on_each_member's_sign": {"agree": 3, "disagree": 0}, "on_each_pair's_order": {"agree": 3, "disagree": 0}, "mean_difference": -0.1, "mean_absolute_difference_as_percent_of_the_mean_size": 7.7, "mean_absolute_difference_in_changes_between_members_as_percent_of_their_mean_size": 20.0}, "LDA against r²SCAN+rVV10": {"on_each_member's_sign": {"agree": 3, "disagree": 0}, "on_each_pair's_order": {"agree": 3, "disagree": 0}, "mean_difference": -0.01, "mean_absolute_difference_as_percent_of_the_mean_size": 0.8, "mean_absolute_difference_in_changes_between_members_as_percent_of_their_mean_size": 8.0}, "HSE06 against r²SCAN+rVV10": {"on_each_member's_sign": {"agree": 3, "disagree": 0}, "on_each_pair's_order": {"agree": 2, "disagree": 0, "too_close_to_tell": 1}, "mean_difference": -0.22, "mean_absolute_difference_as_percent_of_the_mean_size": 16.9, "mean_absolute_difference_in_changes_between_members_as_percent_of_their_mean_size": 32.0}}}, {"quantity": "the wurtzite phase's d33 with its plane clamped, in pm/V", "methods_and_checks": ["DFT, for one domain at 0 K, from structures that the learned potential PET-MAD proposed. Each functional has its own relaxations. Against measurements, the constants d of stress-free cells in r²SCAN+rVV10 had errors of +71 to +122% (2 values) in ZnO and its alloys."], "members": [{"member": "n = 0 (Zn48O48)", "r²SCAN+rVV10": 5.95, "r²SCAN": 5.71, "PBEsol": 5.75, "LDA": 5.51, "HSE06": 5.3}, {"member": "n = 1 (Zn46CeO48)", "r²SCAN+rVV10": 6.73, "r²SCAN": 6.23, "PBEsol": 6.2, "LDA": 6.19, "HSE06": 5.53}, {"member": "n = 2 (Zn44Ce2O48)", "r²SCAN+rVV10": 5.45, "r²SCAN": 5.11, "PBEsol": 5.22, "LDA": 5.17, "HSE06": 4.35}], "agreement": {"margin": 0.05, "all methods": {"on_each_member's_sign": {"agree": 3, "disagree": 0}, "on_each_pair's_order": {"agree": 3, "disagree": 0}}, "r²SCAN against r²SCAN+rVV10": {"on_each_member's_sign": {"agree": 3, "disagree": 0}, "on_each_pair's_order": {"agree": 3, "disagree": 0}, "mean_difference": -0.36, "mean_absolute_difference_as_percent_of_the_mean_size": 6.0, "mean_absolute_difference_in_changes_between_members_as_percent_of_their_mean_size": 20.3}, "PBEsol against r²SCAN+rVV10": {"on_each_member's_sign": {"agree": 3, "disagree": 0}, "on_each_pair's_order": {"agree": 3, "disagree": 0}, "mean_difference": -0.32, "mean_absolute_difference_as_percent_of_the_mean_size": 5.3, "mean_absolute_difference_in_changes_between_members_as_percent_of_their_mean_size": 25.8}, "LDA against r²SCAN+rVV10": {"on_each_member's_sign": {"agree": 3, "disagree": 0}, "on_each_pair's_order": {"agree": 3, "disagree": 0}, "mean_difference": -0.42, "mean_absolute_difference_as_percent_of_the_mean_size": 6.9, "mean_absolute_difference_in_changes_between_members_as_percent_of_their_mean_size": 20.3}, "HSE06 against r²SCAN+rVV10": {"on_each_member's_sign": {"agree": 3, "disagree": 0}, "on_each_pair's_order": {"agree": 3, "disagree": 0}, "mean_difference": -0.983, "mean_absolute_difference_as_percent_of_the_mean_size": 16.3, "mean_absolute_difference_in_changes_between_members_as_percent_of_their_mean_size": 43.0}}}, {"quantity": "the wurtzite phase's thickness coupling kt², in %", "methods_and_checks": ["DFT, for one domain at 0 K, from structures that the learned potential PET-MAD proposed. Each functional has its own relaxations. This quantity wasn't checked against measurements in ZnO."], "members": [{"member": "n = 0 (Zn48O48)", "r²SCAN+rVV10": 8.6, "r²SCAN": 7.8, "PBEsol": 6.9, "LDA": 7.5, "HSE06": 7.1}, {"member": "n = 1 (Zn46CeO48)", "r²SCAN+rVV10": 9.5, "r²SCAN": 8.2, "PBEsol": 7.3, "LDA": 8.3, "HSE06": 7.0}, {"member": "n = 2 (Zn44Ce2O48)", "r²SCAN+rVV10": 6.1, "r²SCAN": 5.3, "PBEsol": 4.9, "LDA": 5.6, "HSE06": 4.0}], "agreement": {"margin": 0.15, "all methods": {"on_each_member's_sign": {"agree": 3, "disagree": 0}, "on_each_pair's_order": {"agree": 2, "disagree": 0, "too_close_to_tell": 1}}, "r²SCAN against r²SCAN+rVV10": {"on_each_member's_sign": {"agree": 3, "disagree": 0}, "on_each_pair's_order": {"agree": 3, "disagree": 0}, "mean_difference": -0.967, "mean_absolute_difference_as_percent_of_the_mean_size": 12.0, "mean_absolute_difference_in_changes_between_members_as_percent_of_their_mean_size": 14.7}, "PBEsol against r²SCAN+rVV10": {"on_each_member's_sign": {"agree": 3, "disagree": 0}, "on_each_pair's_order": {"agree": 3, "disagree": 0}, "mean_difference": -1.7, "mean_absolute_difference_as_percent_of_the_mean_size": 21.1, "mean_absolute_difference_in_changes_between_members_as_percent_of_their_mean_size": 29.4}, "LDA against r²SCAN+rVV10": {"on_each_member's_sign": {"agree": 3, "disagree": 0}, "on_each_pair's_order": {"agree": 3, "disagree": 0}, "mean_difference": -0.933, "mean_absolute_difference_as_percent_of_the_mean_size": 11.6, "mean_absolute_difference_in_changes_between_members_as_percent_of_their_mean_size": 20.6}, "HSE06 against r²SCAN+rVV10": {"on_each_member's_sign": {"agree": 3, "disagree": 0}, "on_each_pair's_order": {"agree": 2, "disagree": 0, "too_close_to_tell": 1}, "mean_difference": -2.03, "mean_absolute_difference_as_percent_of_the_mean_size": 25.2, "mean_absolute_difference_in_changes_between_members_as_percent_of_their_mean_size": 29.4}}}, {"quantity": "the wurtzite phase's C33, in GPa", "methods_and_checks": ["DFT, for one domain at 0 K, from structures that the learned potential PET-MAD proposed. Each functional has its own relaxations. Against measurements, the stiffness of stress-free cells in r²SCAN+rVV10 had errors of −19 to +14% (5 values) in ZnO and its alloys."], "members": [{"member": "n = 0 (Zn48O48)", "r²SCAN+rVV10": 223.0, "r²SCAN": 221.0, "PBEsol": 217.0, "LDA": 239.0, "HSE06": 219.0}, {"member": "n = 1 (Zn46CeO48)", "r²SCAN+rVV10": 210.0, "r²SCAN": 211.0, "PBEsol": 207.0, "LDA": 225.0, "HSE06": 212.0}, {"member": "n = 2 (Zn44Ce2O48)", "r²SCAN+rVV10": 212.0, "r²SCAN": 211.0, "PBEsol": 206.0, "LDA": 225.0, "HSE06": 210.0}], "agreement": {"margin": 1.5, "all methods": {"on_each_member's_sign": {"agree": 3, "disagree": 0}, "on_each_pair's_order": {"agree": 2, "disagree": 1}}, "r²SCAN against r²SCAN+rVV10": {"on_each_member's_sign": {"agree": 3, "disagree": 0}, "on_each_pair's_order": {"agree": 2, "disagree": 0, "too_close_to_tell": 1}, "mean_difference": -0.667, "mean_absolute_difference_as_percent_of_the_mean_size": 0.6, "mean_absolute_difference_in_changes_between_members_as_percent_of_their_mean_size": 23.1}, "PBEsol against r²SCAN+rVV10": {"on_each_member's_sign": {"agree": 3, "disagree": 0}, "on_each_pair's_order": {"agree": 2, "disagree": 0, "too_close_to_tell": 1}, "mean_difference": -5.0, "mean_absolute_difference_as_percent_of_the_mean_size": 2.3, "mean_absolute_difference_in_changes_between_members_as_percent_of_their_mean_size": 23.1}, "LDA against r²SCAN+rVV10": {"on_each_member's_sign": {"agree": 3, "disagree": 0}, "on_each_pair's_order": {"agree": 2, "disagree": 0, "too_close_to_tell": 1}, "mean_difference": 14.7, "mean_absolute_difference_as_percent_of_the_mean_size": 6.8, "mean_absolute_difference_in_changes_between_members_as_percent_of_their_mean_size": 23.1}, "HSE06 against r²SCAN+rVV10": {"on_each_member's_sign": {"agree": 3, "disagree": 0}, "on_each_pair's_order": {"agree": 2, "disagree": 1}, "mean_difference": -1.33, "mean_absolute_difference_as_percent_of_the_mean_size": 1.2, "mean_absolute_difference_in_changes_between_members_as_percent_of_their_mean_size": 46.2}}}]}